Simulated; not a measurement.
{"property": "migration barrier of a dopant or an impurity", "host": "ZnTe", "host_structure": "zinc-blende", "guest": "Si", "defect": "interstitial Si", "charge": 0, "unpaired_electrons": 0, "choice_of_charge": "A rough first look in r²SCAN tried the charges +4, +2 and 0. This one was taken as the lowest of those over part of the gap. It needn't be the stable one at a given Fermi level.", "definition": "The highest point of the lowest path that was found on which the guest can travel without end in at least one direction, counted from the defect's lowest form (a form is a relaxed local minimum), at a fixed charge and spin. As for diffusion in equilibrium, the path needn't pass through that form, though a guest that starts there has to get out of it first. The guest may take a host atom's site while that atom stays beside it (within 3.3 Å for the lowest form, unless the path has a lower one, and about 4.7 Å on the way, or 0.3 Å more in the larger cell). It leaves out the energy to form the defect, and any trapping at others.", "method": "Plane-wave PAW DFT in our DFT code, on the host's r²SCAN lattice, with the supercell fixed and all atoms free. Forms were relaxed from many starts and joined by climbing-image elastic bands, in r²SCAN at 420 eV, in 64 sites with 2×2×2 k-points. The search then went on from its low forms and hops in 128 sites with one mean-value k-point. In all it took 112 relaxations and 82 bands in r²SCAN. r²SCAN's barrier is from single points on the deciding structures, at 520 eV with 2×2×2 k-points. HSE06's adds to each of those the change from r²SCAN to HSE06 in the 64-site cell, where both relaxed the forms and the bands. HSE06 had no search of its own. The barrier has no spin polarisation. Single points at 420 eV, with the searches' k-points, then tested the lowest form and the highest saddle against r²SCAN's triplet and, if that lay under 2.5 eV above, against a start with opposite spins. Warnings about magnetism can come from those. There is no zero-point, thermal, spin–orbit or added dispersion term.", "known_errors": "Against measured barriers of interstitials, r²SCAN missed 13 in covalent semiconductors, mostly silicon, by 0.11 eV on average (at worst 0.75 too low); 5 of H, Li and He in TiO₂, SnO₂ and In₂O₃ by 0.42 eV on average (at worst 1.15 too low); and 10 loosely measured ones, most in nitrides, by 0.43 eV on average (at worst 1.15 too low). HSE06 did about as well. None was of a halogen or in HfO₂, ZrO₂ or Al₂O₃, and a measured barrier can include trapping or be along a harder direction. The search can miss a lower form or path. A second one, with other random starts and twice the effort, moved 3 of 97 barriers by over 0.1 eV. VASP, on the same structures, came within 0.02 eV of 18 r²SCAN barriers of closed-shell defects in hosts with a gap, on average, and 0.11 at worst.", "migration_barrier_eV": {"r2SCAN": 0.7, "HSE06": 0.64}, "r2SCAN_barrier_is_for_travel": "in all three dimensions, to within about 0.05 eV", "directions": {"about": "These are r²SCAN's as relaxed, and those by extent count from form A. Directions and planes are in the conventional cell, and stand for their equivalents, which together may span more dimensions than one path does. All but the lowest had a lighter search, and so are upper bounds.", "r2SCAN_barriers_by_extent_of_travel_eV": {"in all three dimensions": 0.69}}, "path": {"about": "Structures and energies here are r²SCAN's as relaxed, before the final single points, and energies count from form A. A letter stands for all of a form's copies by symmetry, and a hop may be taken either way. Up to five of the lowest forms are listed, with those on the path. Other atoms than those named may lie well off their sites.", "forms": {"A": {"r2SCAN_energy_eV": 0.0, "is": "Si between the sites. Nearest to the guest are 2 Zn at 2.26 to 2.39 Å and 2 Te at 2.60 Å."}, "B": {"r2SCAN_energy_eV": 0.22, "is": "Si between the sites. Nearest to the guest are 1 Zn at 2.28 Å, 2 Te at 2.68 Å and 1 Zn at 2.82 Å."}, "C": {"r2SCAN_energy_eV": 0.24, "is": "Si between the sites, with a displaced Te atom 2.4 Å from it. Nearest to the guest are 2 Zn at 2.31 to 2.34 Å and 1 Te at 2.43 Å."}, "D": {"r2SCAN_energy_eV": 0.28, "is": "Si between the sites. Nearest to the guest are 1 Zn at 2.24 Å."}, "E": {"r2SCAN_energy_eV": 0.52, "is": "Si between the sites. Nearest to the guest are 1 Zn at 2.46 Å, 3 Te at 2.69 to 2.71 Å and 3 Zn at 2.81 to 2.82 Å."}}, "hops": [{"hop": 1, "between": ["C", "A"], "largest_moves": "Si by 1.5 Å, Zn by 1.3 Å, Te by 1.2 Å and Zn by 1.1 Å", "r2SCAN_energies_along_it_eV": [0.22, 0.29, 0.36, 0.31, 0.25, 0.25, 0.23, 0.11, 0.02]}, {"hop": 2, "between": ["C", "C"], "largest_moves": "Si by 1.6 Å and Te by 1.1 Å", "r2SCAN_energies_along_it_eV": [0.22, 0.3, 0.63, 0.77, 0.77, 0.65, 0.31, 0.22], "is_the_highest": true}, {"hop": 3, "between": ["C", "C"], "largest_moves": "Te by 1.3 Å", "r2SCAN_energies_along_it_eV": [0.22, 0.27, 0.37, 0.29, 0.24]}], "a_sequence_of_hops_that_repeats": [1, 2, 3, 1], "at_the_highest_saddle": "Nearest to the guest are 1 Zn at 2.34 Å, 1 Te at 2.51 Å and 1 Zn at 2.80 Å."}, "r2SCAN_as_relaxed_by_sites_in_the_supercell_eV": {"64": 0.69, "128": 0.69, "64, for the larger cell's form and saddle": 0.71}, "structures": {"about": "The cells are the host's r²SCAN ones. The atoms are those within 4.5 Å of the guest, in Å from it, as r²SCAN relaxed them. The saddle needn't lie beside the lowest form.", "space_group": "F-43m (216)", "conventional_cell_ang": [[6.114, 0.0, 0.0], [0.0, 6.114, 0.0], [0.0, 0.0, 6.114]], "supercell_ang": [[0.0, 12.227, 12.227], [12.227, 0.0, 12.227], [12.227, 12.227, 0.0]], "lowest_form": ["Si 0.00 0.00 0.00", "Zn -2.10 -0.59 -0.59", "Zn -0.36 1.67 1.67", "Te 0.92 -2.20 1.03", "Te 0.91 1.04 -2.20", "Te -2.99 1.16 1.15", "Zn 2.30 -0.57 2.64", "Zn 2.30 2.64 -0.58", "Te 3.69 0.97 0.96", "Te 0.61 0.91 4.00", "Te 0.61 4.00 0.90", "Te -2.80 -2.29 -2.29", "Zn 2.23 -3.72 -0.68", "Zn 2.23 -0.68 -3.72", "Zn -0.95 -3.58 2.43", "Zn -0.95 2.43 -3.58"], "highest_saddle": ["Si 0.00 0.00 0.00", "Zn -2.21 -0.44 0.65", "Te -0.30 1.80 -1.72", "Zn 0.99 -0.50 -2.57", "Zn 0.91 2.80 0.48", "Te 2.19 0.99 1.97", "Te -0.81 -2.24 2.22", "Te 2.36 -2.15 -1.04", "Zn 0.76 -3.57 0.58", "Zn 0.71 -0.59 3.59", "Zn 3.81 -0.52 0.47", "Te -3.73 -1.94 -0.97", "Te -3.82 1.06 2.07"]}, "warnings_in_any_run_including_those_set_aside": {"cutoff_below_recommended": "The cutoff of 420 eV is below the recommended 500 eV.", "neb_end_point": "The first end point has a residual force of 0.07 eV/Å, so the barrier from this end point is underestimated.", "barrier_in_doubt": "The path is highest at an end point, so it has no barrier, to the accuracy of force_tolerance.", "lost_moment": "An atom or the cell lost its initial magnetic moment."}, "run_times": ["a first look at one charge, with several r²SCAN relaxations side by side, in our DFT code (65 atoms): 2,283 s on 16 vCPUs (AMD EPYC).", "a stretch of the search, which is many r²SCAN relaxations and elastic bands, in our DFT code, 11 runs (65 to 129 atoms): 5,549 to 7,302 s each on 16 vCPUs (AMD EPYC).", "r²SCAN single point, in our DFT code, 2 runs (65 atoms): 95 to 102 s each on 16 vCPUs (AMD EPYC).", "r²SCAN single point, at the higher cutoff and on the finer mesh, in our DFT code, 4 runs (129 atoms): 229 to 288 s each on 16 vCPUs (AMD EPYC).", "relaxations in r²SCAN and then in HSE06, in our DFT code (65 atoms): 435 s on 16 vCPUs (AMD EPYC).", "elastic bands in r²SCAN and then in HSE06, with their ends' relaxations, in our DFT code, 3 runs (65 atoms): 1,727 to 1,972 s each on 32 vCPUs (AMD EPYC).", "HSE06 single point, in our DFT code (65 atoms): 397 s on 16 vCPUs (AMD EPYC).", "r²SCAN single points that test a closed shell against spin-polarised states, in our DFT code (129 atoms): 861 s on 16 vCPUs (AMD EPYC).", "r²SCAN and HSE06 single points that test a closed shell against spin-polarised states, in our DFT code, 2 runs (65 atoms): 2,337 to 2,342 s each on 16 vCPUs (AMD EPYC)."]}